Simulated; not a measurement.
{"material": "Pbcn Mo₂C(010) on Fm-3m Co(100)", "family": "joints between two conductors", "design": {"substrate": "Co Fm-3m", "film": "Mo2C", "fit": 1}, "method": "One abrupt interface between two stoichiometric slabs in vacuum, at 0 K, with the film strained to the substrate. Indices are on the axes of each space group's standard setting. Each crystal was relaxed beforehand in r²SCAN+rVV10 in VASP. The learned potential PET-MAD ranked its faces and endings, and with D3 chose the arrangement, and but for magnetic metals and some other magnets set the film's thinning and inner displacements and each slab's far face, which DFT holds as they are. r²SCAN+rVV10 in our DFT code (PAW, 480 eV, dipole correction) relaxed up to 6 Å on each side of the interface, and the same atoms of each slab alone, for up to three pairs of endings. The values are those of the pair with the highest work of separation less the cost of its two cuts, which is the potential's less what the bare slabs gain in DFT.", "check_against_measurements": {"summary": "The works were compared with published values for 30 pairs. The 6 pairs of solid elements, whose values rest on estimated surface energies, were 0.27 J/m² off (root mean square), but the 24 of a metal on a carbide, nitride or boride, mostly measured as liquid drops and then raised by 28% (the median by which the solid metals' calculated surface energies exceed their liquids' measured surface tensions), were 1.3 J/m² too high on average, and their differences hardly beat predicting none (1.15 against 1.26 J/m²). The work functions of 41 faces, nearly all of elements, were 0.31 eV off, and 0.11 eV too low on average. Works between other compounds, and the distance, are unchecked. About a fifth of the library was added after this comparison: most of its magnets, ordered alloys and semimetals, every crystal of over 24 atoms, and those with Pr, Nd or a noble gas.", "properties": {"work of separation": {"bar": "missed, with an error in a change of 1.18 J/m², against a bar of 0.45 and 1.44 for predicting no change", "least_change_taken_as_resolved": "1.45 J/m²"}, "contact potential": {"bar": "missed, with an error in a change of 0.41 eV, against a bar of 0.30 and 0.82 for predicting no change", "least_change_taken_as_resolved": "0.45 eV"}}}, "warnings": ["Nothing tests whether the two crystals would react, or whether this interface could be grown. Other faces, endings or oxygen contents can give very different values."], "substrate": {"formula": "Co", "space_group": "Fm-3m", "lattice_lengths_A": [3.502, 3.502, 3.502], "face": "(100)", "cells_in_the_ending": 1, "outer_planes_before_relaxing": "Co, Co at 1.8 Å", "bare_work_function_eV": 4.45}, "film": {"formula": "Mo2C", "space_group": "Pbcn", "lattice_lengths_A": [4.721, 6.046, 5.207], "face": "(010)", "cells_in_the_ending": 1, "outer_planes_before_relaxing": "Mo₂C, Mo₂C at 1.5 Å", "note": "The lattice lengths are the unstrained crystal's, and the bare levels the strained film's.", "bare_work_function_eV": 4.29}, "fit": "1 cell of Mo₂C(010) on 4 of Co(100), with [001] along [011], in 24.5 Å² and 52 atoms; the film is strained by +4.9% and −4.9% in the plane and −0.1% along its normal", "values": {"work_of_separation_J_per_m2": 4.61, "shortest_distance_across_A": 1.92, "contact_potential_eV": -0.16}, "standard_errors": {"work_of_separation_J_per_m2": 0.15, "contact_potential_eV": 0.08, "shortest_distance_across_A": 0.01}, "definitions": {"work_of_separation_J_per_m2": "The energy to part the interface into two relaxed slabs, with the film still strained.", "shortest_distance_across_A": "The shortest distance between an atom of the substrate and one of the film.", "contact_potential_eV": "The film's work function less the substrate's, on the bare faces that join.", "standard_errors": "Rough allowances for tied endings, a field in a slab, charge in r²SCAN's bands or a semimetal's gap on the k-mesh. They aren't statistical, and leave out the method's own error."}, "search": ["the learned potential PET-MAD, with D3's dispersion, relaxed 32 placings of 2 pairs of endings, and has a work of separation of 5.22 J/m² for this one", "Mo₂C ends, before relaxing and in one cell of its face, in Mo₂C, Mo₂C at 1.5 Å", "the potential has no spin, and was given Ni in place of Co", "in the search, ferromagnetic Co kept its bulk's structure throughout"], "other_endings": ["in the same DFT with Mo₂C ending in another arrangement of the same planes, which ranks 0.34 J/m² behind: contact potential −0.31 eV and work of separation 4.31 J/m² (its joined cell's furthest atom, of Mo, moved 0.14 Å)", "another pair of endings ties with the first, in this ranking or in the potential's alone, so its values could have come first"], "bonding": "shortest distance across 1.92 Å (C–Co, the film's atom first); contacts within 1.17 times their covalent radii and 0.7 Å of both atoms' shortest: C–Co 4.1 per nm² at 1.92 Å, Mo–Co 24.5 per nm² at 2.52–2.85 Å", "structure": {"cell_A": [[4.953, 0.0, 0.0], [0.0, 4.953, 0.0], [0.0, 0.0, 36.0]], "symbols": "Co Co Co Co Co Co Co Co Co Co Co Co Co Co Co Co Co Co Co Co Co Co Co Co Co Co Co Co Mo Mo C C Mo Mo Mo Mo C C Mo Mo Mo Mo C C Mo Mo Mo Mo C C Mo Mo", "substrate_atoms": 28, "positions_from_the_learned_potential_A": [[0.0, 0.0, 6.55], [1.24, 1.24, 8.3], [0.0, 0.0, 10.05], [1.24, 1.24, 11.8], [0.0, 0.0, 13.55], [1.24, 1.24, 15.3], [0.0, 0.0, 17.05], [0.0, 2.48, 6.55], [1.24, 3.71, 8.3], [0.0, 2.48, 10.05], [1.24, 3.71, 11.8], [0.0, 2.48, 13.55], [1.24, 3.71, 15.3], [0.0, 2.48, 17.05], [2.48, 0.0, 6.55], [3.71, 1.24, 8.3], [2.48, 0.0, 10.05], [3.71, 1.24, 11.8], [2.48, 0.0, 13.55], [3.71, 1.24, 15.3], [2.48, 0.0, 17.05], [2.48, 2.48, 6.55], [3.71, 3.71, 8.3], [2.48, 2.48, 10.05], [3.71, 3.71, 11.8], [2.48, 2.48, 13.55], [3.71, 3.71, 15.3], [2.48, 2.48, 17.05], [3.29, 3.5, 29.28], [1.68, 1.46, 29.28], [0.0, 2.47, 29.45], [2.48, 4.95, 28.0], [0.83, 3.68, 27.89], [4.14, 1.27, 27.89], [1.66, 1.25, 26.46], [3.31, 3.7, 26.45], [0.0, 4.95, 26.42], [2.48, 2.48, 24.93], [4.14, 1.22, 24.92], [0.83, 3.74, 24.92], [3.31, 3.73, 23.43], [1.66, 1.23, 23.43], [0.01, 2.48, 23.43], [2.48, 4.95, 21.94], [0.83, 3.69, 21.91], [4.14, 1.26, 21.91], [1.65, 1.26, 20.47], [3.31, 3.69, 20.46], [0.0, 4.95, 20.39], [2.48, 2.47, 18.94], [4.1, 1.32, 18.99], [0.87, 3.64, 18.99]], "relaxed_positions_A": [[0.0, 0.0, 6.55], [1.24, 1.24, 8.3], [0.0, 0.0, 10.05], [1.24, 1.24, 11.8], [0.0, -0.0, 13.55], [1.27, 1.23, 15.3], [0.0, -0.0, 16.98], [0.0, 2.48, 6.55], [1.24, 3.71, 8.3], [0.0, 2.48, 10.05], [1.24, 3.71, 11.8], [0.0, 2.48, 13.56], [1.26, 3.73, 15.27], [0.0, 2.47, 16.89], [2.48, 0.0, 6.55], [3.71, 1.24, 8.3], [2.48, 0.0, 10.05], [3.71, 1.24, 11.8], [2.48, -0.0, 13.53], [3.69, 1.22, 15.27], [2.48, -0.0, 17.11], [2.48, 2.48, 6.55], [3.71, 3.71, 8.3], [2.48, 2.48, 10.05], [3.71, 3.71, 11.8], [2.48, 2.48, 13.54], [3.69, 3.72, 15.3], [2.48, 2.47, 17.03], [3.29, 3.49, 29.31], [1.67, 1.45, 29.31], [0.0, 2.47, 29.49], [2.48, 4.95, 28.03], [0.83, 3.68, 27.92], [4.13, 1.26, 27.92], [1.66, 1.24, 26.49], [3.31, 3.7, 26.48], [0.0, 4.95, 26.45], [2.48, 2.47, 24.96], [4.14, 1.22, 24.95], [0.83, 3.73, 24.95], [3.3, 3.72, 23.46], [1.66, 1.23, 23.46], [0.01, 2.47, 23.46], [2.48, 4.95, 21.98], [0.83, 3.69, 21.93], [4.13, 1.26, 21.93], [1.66, 1.23, 20.48], [3.3, 3.71, 20.48], [0.01, 4.95, 20.4], [2.48, 2.47, 18.95], [4.14, 1.34, 18.99], [0.82, 3.6, 18.99]], "largest_force_eV_per_A": 0.019}, "run_times": ["structure search with the learned potential PET-MAD and D3 (52 atoms): 118 s on 16 vCPUs (AMD EPYC).", "r²SCAN+rVV10 relaxation of a slab in our DFT code, 4 runs (24 to 52 atoms): 46 to 1,230 s each on 16 vCPUs (AMD EPYC, Intel Xeon).", "r²SCAN+rVV10 single point of a slab in our DFT code, 5 runs (24 to 52 atoms): 16 to 690 s each on 16 vCPUs (AMD EPYC, Intel Xeon).", "r²SCAN+rVV10 relaxation of a slab in our DFT code (52 atoms): 1,000 s on 16 vCPUs (AMD EPYC)."]}